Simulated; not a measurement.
{"formula": "KInSiF6", "space_group": "P312", "property": "refractive index and optical absorption", "method": {"name": "r²SCAN by independent particles, moved to HSE06's gap, without excitons, local fields, phonons or spin–orbit coupling", "program": "dft", "known_error": "In our tests on 54 crystals with direct gaps over 1.2 eV, it missed the refractive index measured below the gap by 3% on average, while Abbe numbers were about a quarter too high, and absorption near the edge was often only half the measured."}, "notes": ["The onsets rest on HSE06's gap, which is too narrow in such halides, and leave out excitons, which lower a real edge and so take back part of that error. In our tests on five, that gap lay from 1.5 eV under the measured edge of absorption to 0.3 above it.", "The remaining notes are on the crystal's structure and ground state.", "The gap of a halide in r²SCAN is typically 25 to 35% too narrow, by our tests."], "structure": {"cell": {"a": 6.036, "c": 4.988}, "sites": [["K", "1a", 0, 0, 0], ["In", "1d", "1/3", "2/3", 0.5], ["Si", "1e", "2/3", "1/3", 0], ["F", "6l", 0.4367, 0.1017, 0.8042]], "relaxed_in": "r²SCAN", "starting_structure": "a calculated one from the Alexandria database"}, "values": {"refractive_index_at_long_wavelengths": 1.51, "electronic_permittivity": 2.28, "refractive_index_at_589_nm": 1.53, "birefringence_at_long_wavelengths": 0.002, "birefringence_at_589_nm": 0.001, "abbe_number": 30, "onset_of_direct_absorption_at_1_per_μm_eV": 5.35, "onset_above_band_gap_eV": 0.05, "onset_of_direct_absorption_at_10_per_μm_eV": 5.73, "direct_absorption_at_589_nm_per_μm": 0, "efficiency_of_an_ideal_solar_cell_0.5_μm_thick_by_direct_absorption_percent": 0.0}, "ground_state": {"method": "r²SCAN", "program": "dft", "energy_above_hull_meV_per_atom": 72, "magnetic_order": "none"}, "notes_on_the_results": {"notes": ["Every transition is moved up by 0.75 eV, which makes the least direct gap 5.34 eV, as in HSE06. The band gap in HSE06 is 5.30 eV, and without phonons nothing is absorbed between the two.", "The transition across r²SCAN's least direct gap, at A, is allowed: its Kane energy 2|p|²/m is 2.45 eV, as a mean over polarisations (0.00 across c and 7.3 along c).", "Some polarisation reaches 1 per μm at 5.34 eV, and at 5.79 eV all of them do, a spread of 0.45 eV. By axis, it is first reached at 5.79 eV across c and 5.34 eV along c.", "Up to 12 eV, the mean ε₂, smoothed by 0.1 eV, has peaks of 3.5 at 6.1 eV, 4.1 at 6.9 eV, 0.97 at 8.7 eV and 0.69 at 10.7 eV."]}, "run_times": {"this_property": ["HSE06 single point with band energies (9 atoms, 36 k-points, bands at 3 k-points): 19 s on 16 vCPUs (Intel Xeon).", "r²SCAN single point with independent-particle optics (9 atoms, 150 k-points, 66 bands, k·p interpolation between the k-points): 39 s on 4 vCPUs (Intel Xeon).", "r²SCAN single point with independent-particle optics (9 atoms, 150 k-points, 1 k-point for the optics, 20 empty bands): 19 s on 4 vCPUs (Intel Xeon).", "Together these used 8.9 vCPU-minutes."]}}